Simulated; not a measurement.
{"formula": "C22H24N4NiO8", "space_group": "P-1", "property": "refractive index and optical absorption", "method": {"name": "r²SCAN+rVV10 by independent particles, moved to HSE06's gap, without excitons, local fields, phonons or spin–orbit coupling", "program": "dft", "known_error": "We have no test on magnets, and in our tests on 54 other crystals with direct gaps over 1.2 eV, it missed the refractive index measured below the gap by 3% on average."}, "notes": ["In a magnet one shift for all transitions is crude, and those within an ion's own shell, which colour many such crystals, are missing. Local fields would lower the index and the absorption most for light polarised perpendicular to its chains.", "The onsets share the error of HSE06's gap. In our tests on 44 magnetic insulators of 3d metals, HSE06 missed the measured gap, mostly an edge of absorption, by 0.7 eV on average, and was usually too wide.", "The remaining notes are on the crystal's structure and ground state.", "Without a U, the gap in r²SCAN+rVV10 of a compound with moments on an open d shell can be several times too narrow.", "r²SCAN+rVV10 can choose the wrong magnetic order, or give one to a crystal that really has none."], "caution": "The crystal's structure or ground state is in some doubt; see the notes after the results.", "values": {"refractive_index_at_long_wavelengths": 1.77, "electronic_permittivity": 3.14, "refractive_index_at_589_nm": 1.82, "refractive_index_at_589_nm_by_polarisation": {"at 9° from a": 1.6, "at 25° from c": 1.87, "at 25° from b": 1.99}, "birefringence_at_long_wavelengths": 0.335, "birefringence_at_589_nm": 0.391, "abbe_number": 20, "onset_of_direct_absorption_at_1_per_μm_eV": 4.11, "onset_above_band_gap_eV": 0.0, "onset_of_direct_absorption_at_10_per_μm_eV": 4.22, "direct_absorption_at_589_nm_per_μm": 0, "efficiency_of_an_ideal_solar_cell_0.5_μm_thick_by_direct_absorption_percent": 0.0}, "structure": {"cell": {"a": 7.281, "b": 8.832, "c": 9.171, "alpha": 78.99, "beta": 80, "gamma": 69.93}, "sites": [["N", "2i", 0.1453, 0.9513, 0.7916], ["N", "2i", 0.2946, 0.7902, 0.6168], ["H", "2i", 0.0438, 0.297, 0.7051], ["H", "2i", 0.0495, 0.5988, 0.0398], ["H", "2i", 0.1147, 0.4118, 0.44], ["H", "2i", 0.2305, 0.6936, 0.8441], ["H", "2i", 0.2154, 0.7088, 0.1018], ["H", "2i", 0.2352, 0.4378, 0.0428], ["H", "2i", 0.2717, 0.2355, 0.2478], ["H", "2i", 0.2797, 0.7284, 0.3464], ["H", "2i", 0.3692, 0.8007, 0.0687], ["H", "2i", 0.3711, 0.9352, 0.3101], ["H", "2i", 0.3866, 0.0507, 0.9081], ["H", "2i", 0.4596, 0.4744, 0.2444], ["Ni", "1a", 0, 0, 0], ["C", "2i", 0.1131, 0.218, 0.6204], ["C", "2i", 0.153, 0.2813, 0.4724], ["C", "2i", 0.1647, 0.0491, 0.6557], ["C", "2i", 0.2243, 0.8006, 0.763], ["C", "2i", 0.2441, 0.1805, 0.362], ["C", "2i", 0.2573, 0.949, 0.5436], ["C", "2i", 0.2994, 0.1621, 0.9579], ["C", "2i", 0.2994, 0.0123, 0.3956], ["C", "2i", 0.3785, 0.63, 0.4129], ["C", "2i", 0.3976, 0.6435, 0.5577], ["C", "2i", 0.481, 0.4864, 0.3551], ["O", "2i", 0.1197, 0.1815, 0.9985], ["O", "2i", 0.1618, 0.5339, 0.093], ["O", "2i", 0.2276, 0.8166, 0.1009], ["O", "2i", 0.3854, 0.2593, 0.9701]], "relaxed_in": "r²SCAN+rVV10", "starting_structure": "a measured one from the Crystallography Open Database"}, "ground_state": {"method": "r²SCAN+rVV10", "program": "dft", "energy_above_hull_meV_per_atom": 154, "magnetic_order": "ferromagnetic", "kind_of_order_is_decided_in_this_method": false}, "notes_on_the_results": {"notes": ["Every transition is moved up by 0.86 eV, which makes the least direct gap 4.11 eV, as in HSE06. That is also its band gap.", "The transition across r²SCAN+rVV10's least direct gap, at Γ, is allowed: its Kane energy 2|p|²/m is 1.37 eV, as a mean over polarisations. Another strong transition lies only 0.14 eV higher, and isn't counted.", "Some polarisation reaches 1 per μm at 4.11 eV, and at 4.57 eV all of them do, a spread of 0.46 eV. The first polarisation lies at 37° from b and the last at 38° from c, 83° apart.", "Up to 11 eV, the mean ε₂, smoothed, has peaks of 2.4 at 4.5 eV, 3.4 at 5.2 eV, 4.0 at 6.4 eV and 1.5 at 8.0 eV.", "The remaining notes are on the crystal's structure and ground state.", "Its volume ends 5% smaller than in the measured structure from which it began. The calculation leaves out thermal and zero-point expansion.", "The magnetic order is undecided, since the lowest states are too close to rank with confidence. The spins lie 7.3 Å or more apart and hardly couple, so they would be paramagnetic at all but the lowest temperatures."]}, "run_times": {"this_property": ["HSE06 single point with band energies (59 atoms, 12 k-points, bands at 8 k-points, spin-polarised): 1.9 min on 16 vCPUs (AMD EPYC).", "r²SCAN+rVV10 single point with independent-particle optics, 2 runs (59 atoms, 80 k-points, spin-polarised): 2.3 min (1 k-point for the optics, 86 empty bands) and 37 min (141 empty bands) on 16 vCPUs (AMD EPYC).", "Together these used 11 vCPU-hours."]}}